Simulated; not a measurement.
{"formula": "MgMn4O8", "space_group": "R-3m", "property": "magnetic ground state among collinear orders", "method": {"name": "r²SCAN+U (U = 1.7 eV on Mn)", "program": "dft", "known_error": "On oxides and halides with a U in our tests, it told rightly whether a magnet has a net moment or is an antiferromagnet in 158 of 184, missed measured ordered moments by 0.3 μB on average, and gave an order to 10 of 11 that really have none. Its competing phases and elements may have used any of our builds. Put on one zero, their energies agreed within 0.13 meV per atom in nine of ten, but about one magnetic run in fifty ended in another state."}, "notes": ["The moments are spins alone, and a site's is that within a sphere whose radius is about 0.4 of its atom's shortest bond.", "A label such as Mn1 counts that element's sites, in the structure's order.", "In our tests on oxides, the gap in r²SCAN with a U missed measured ones by 0.5 eV on average, and was about as often too wide as too narrow."], "caution": "Some of these results are doubtful; see the notes after them.", "values": {"magnetic_order": "antiferromagnetic", "kind_of_order_is_decided_in_this_method": false, "net_moment_μB_per_formula_unit": 0.0, "site_moments_μB": {"Mn1": [4.16, -4.16], "Mn2": [2.68, -2.68], "O1": [0.09, -0.09], "O2": [0.05, -0.05]}, "list_of_orders": [{"order": "the ground state's order (spins opposed in all of the Mn1–Mn2 pairs at 2.94 Å, all at 5.10 Å and none at 5.18 Å)", "energy_meV_per_magnetic_atom": -21}, {"order": "spins opposed in all of the Mn1–Mn2 pairs at 2.94 Å, all at 5.10 Å and all at 5.18 Å", "energy_meV_per_magnetic_atom": -20}, {"order": "parallel spins", "energy_meV_per_magnetic_atom": 0}, {"order": "spins opposed in none of the Mn1–Mn2 pairs at 2.94 Å, none at 5.10 Å and all at 5.18 Å", "energy_meV_per_magnetic_atom": 0.3}]}, "structure": {"cell": {"a": 5.853, "c": 14.742}, "sites": [["Mg", "3a", 0, 0, 0], ["Mn", "3b", 0, 0, 0.5], ["Mn", "9d", 0.5, 0, 0.5], ["O", "6c", 0, 0, 0.2323], ["O", "18h", 0.1499, 0.8501, 0.097]], "relaxed_in": "r²SCAN+U (U = 1.7 eV on Mn)", "starting_structure": "a calculated one from the Alexandria database"}, "ground_state": {"method": "r²SCAN+U", "program": "dft", "energy_above_hull_meV_per_atom": 78}, "notes_on_the_results": {"notes": ["By their coarse meshes of k-points, the list's energies can be several meV off.", "Another structure of this formula, one from the Materials Project in space group R-3m too but with its atoms arranged differently, lies 26 meV per atom below the crystal.", "The magnetic order is undecided, since the lowest states are too close to rank with confidence. One of them has a net moment of 4.0 μB per formula unit, and the values are for another. Spins are opposed in all of the Mn1–Mn2 pairs at 2.93 Å and in none of the Mn2–Mn2 pairs at 2.93 Å.", "This is the lowest state found from nine collinear starts. The list's distances and energies, per Mn, are from rougher runs with fewer k-points, on the structure relaxed from parallel spins. With the two compared states relaxed and with the full k-points, this state lies 23 meV per Mn below parallel spins. The gap depends on the order: in r²SCAN+U and on the same k-points, another state, with a net moment of 4.0 μB per formula unit, has a gap that is 0.16 eV narrower. The list leaves out further states, from +5.6 up.", "The electrons with a U may settle in several states, and this is the lowest that a search found in this cell."]}}